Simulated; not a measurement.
{"formula": "K3CeTb2S6", "space_group": "C2/m", "property": "relaxed structure and formation energy", "method": {"name": "r²SCAN+rVV10", "program": "our DFT code", "known_error": "On compounds with a large volume per atom in our tests, it missed measured formation enthalpies by 0.06 eV per atom and volumes by 1.7% on average. Its competing phases and elements may have used any of our builds. Put on one zero, their energies agreed within 0.13 meV per atom in nine of ten, but about one magnetic run in fifty ended in another state."}, "notes": ["A learned potential took the relaxation's first steps, and DFT finished it. No distortion of lower symmetry was looked for, except any that an order of spins or orbitals brings, so the crystal may be unstable against one.", "The hull is built from a list of measured and predicted phases of these elements, in the same method. Most of those were relaxed by a learned potential and then loosely by DFT, which in a few left the potential's cell as it was.", "A label such as K1 counts that element's sites, in the structure's order.", "The formation energy is relative to bcc K, fcc Ce, hcp Tb (taken without spin, though weak 5d moments would lower that metal by about 20 meV per atom in r²SCAN with 4f frozen) and orthorhombic S₈.", "Our list of phases has no other structure of this formula, so none was compared.", "Tb is calculated as trivalent, with its 4f electrons held in the core, so their moment and levels are left out. Its PAW file is pslibrary's, regenerated with an added f projector that was set by agreement with VASP.", "Holding 4f in the core leaves false steps in formation energy from one lanthanide to the next. The energy above the hull mostly cancels these steps. r²SCAN leaves the 4f electron of trivalent Ce at the Fermi level, which can make an insulator a metal. A partly filled 4f shell has several states in r²SCAN, and a calculation can end in one that is up to 0.1 eV per atom above the lowest. A frozen 4f shell overstates the lanthanides' contraction. In our r²SCAN tests against measured cells, insulators' volumes were typically 2% too large with Pr or Nd and 1 to 2% too small with Dy to Tm, against 0.5% too large with Y, La or Lu.", "Beside the open 4f shell of trivalent Ce, Eu or Yb, the gap in r²SCAN+rVV10 usually opens at the 4f levels, and was 4 to 8 times too narrow in our tests on five oxides.", "r²SCAN+rVV10 can choose the wrong magnetic order, or give one to a crystal that really has none.", "The moment on Ce is the spin alone, without the orbital moment, which opposes the spin and is usually larger."], "caution": "Some of these results are doubtful; see the notes after them.", "structure": {"cell": {"a": 7.098, "b": 12.295, "c": 7.642, "beta": 108.05}, "sites": [["K", "2a", 0, 0, 0], ["K", "4g", 0, 0.3346, 0], ["Ce", "2d", 0, 0.5, 0.5], ["Tb", "4h", 0, 0.1668, 0.5], ["S", "4i", 0.2267, 0, 0.7064], ["S", "8j", 0.24, 0.329, 0.7067]], "relaxed_in": "r²SCAN+rVV10", "before_relaxation": {"source": "a calculated one from the Alexandria database", "space_group": "C2/m", "cell": {"a": 7.142, "b": 12.371, "c": 7.744, "beta": 107.91}, "sites": [["K", "2a", 0, 0, 0], ["K", "4g", 0, 0.3338, 0], ["Ce", "2d", 0, 0.5, 0.5], ["Tb", "4h", 0, 0.1667, 0.5], ["S", "4i", 0.2274, 0, 0.7035], ["S", "8j", 0.238, 0.3298, 0.7034]]}}, "values": {"formation_energy_eV_per_atom": -2.179, "energy_above_hull_meV_per_atom": 4, "band_gap_eV": 0.74, "gap_is_direct": true, "least_direct_gap_eV": 0.74, "density_g_per_cm3": 4.02, "volume_Å3_per_atom": 26.42, "magnetic_order_without_the_4f_moments_of_Tb": "ferromagnetic", "kind_of_order_is_decided_in_this_method": false, "net_moment_without_the_4f_moments_of_Tb_μB_per_formula_unit": 1.0, "dimensions_of_bonding": 3, "is_polar": false, "nearest_neighbours_Å": {"Tb–S": 2.78, "Ce–S": 2.85, "K–S": 3.14}, "neighbours": {"K1": "6 S (2 at 3.14 and 4 at 3.21 Å) [KS₆ octahedron, angles 79 to 101°]", "K2": "6 S (2 at 3.15, 2 at 3.20 and 2 at 3.21 Å) [KS₆ octahedron, angles 79 to 101°]", "Ce": "6 S at 2.85 Å [CeS₆ octahedron, angles 85 to 95°]", "Tb": "6 S at 2.78 Å [TbS₆ octahedron, angles 85 to 94°]", "S1": "2 Tb at 2.78 Å, 1 Ce at 2.85 Å and 3 K (1 at 3.14 and 2 at 3.20 Å)", "S2": "2 Tb at 2.78 Å, 1 Ce at 2.85 Å and 3 K (1 at 3.15 and 2 at 3.21 Å)"}, "lowest_mixture_of_other_formulas": [{"formula": "KTbS2", "space_group": "R-3m", "share_of_atoms": 0.667, "formation_energy_eV_per_atom": -2.202, "structure_is_from": "the Materials Project"}, {"formula": "KCeS2", "space_group": "R-3m", "share_of_atoms": 0.333, "formation_energy_eV_per_atom": -2.144, "structure_is_from": "the Materials Project"}], "energy_above_that_mixture_meV_per_atom": 4}, "notes_on_the_results": {"notes": ["Through its 6 S, Ce shares edges with 6 Tb. Through its 6 S, Tb shares edges with 3 Ce and 3 Tb. That count leaves out K.", "The magnetic order is undecided, since the lowest states are too close to rank with confidence. The spins lie 7.1 Å or more apart and hardly couple, so they would be paramagnetic at all but the lowest temperatures.", "The band gap is direct, at the zone-boundary point k = (0, 1, 0). Both edges of the gap belong to the majority spin. The valence bands are as high at Γ, to within 0.01 eV. Here k is in the reciprocal axes of the conventional cell."]}, "run_times": {"relaxation_and_ground_state": ["The learned potential PET-OMat, first guess at the structure, which DFT may not use (12 atoms): 15 s on 4 vCPUs (AMD EPYC).", "Our DFT code, r²SCAN+rVV10 single point, 2 runs (12 atoms): 8 s (4×4×4 k-mesh, light settings) and 12 s (30 k-points, spin-polarised) on 4 vCPUs (AMD EPYC).", "Our DFT code, r²SCAN+rVV10 single point, 8 runs (spin-polarised): from 7 s (12 atoms, 4×4×4 k-mesh, light settings) to 2.8 min (24 atoms, 80 k-points) on 16 vCPUs, summing to 4.5 min.", "Our DFT code, r²SCAN+rVV10 relaxation (12 atoms, 4×4×4 k-mesh, spin-polarised, 5 steps): 14 s on 16 vCPUs (AMD EPYC).", "Our DFT code, r²SCAN+rVV10 single point, 2 runs (12 atoms, spin-polarised): 19 s (135 k-points) and 25 s (192 k-points) on 16 vCPUs (AMD EPYC).", "Our DFT code, r²SCAN+rVV10 single point with band energies, 2 runs (12 atoms, 160 k-points, spin-polarised): 14 s (bands at 25 k-points) and 20 s (bands at 129 k-points) on 16 vCPUs (AMD EPYC).", "Together these used 99 vCPU-minutes."]}}